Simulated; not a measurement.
{"formula": "CuC3NH4I", "space_group": "P-1", "property": "relaxed structure and formation energy", "method": {"name": "r²SCAN+rVV10", "program": "dft", "known_error": "On molecular and organic crystals with hydrogen in our tests, none with a Hubbard U, it put 14 formation energies 0.1 eV per atom below their measured enthalpies, and made volumes 5% too small, on average. Its competing phases and elements may have used one too. Put on one zero, their energies agreed within 0.13 meV per atom in nine of ten, but about one magnetic run in fifty ended in another state."}, "notes": ["The values with spin–orbit coupling rest on a further run, with no atom moved. All the others leave it out.", "The hull is built from a list of measured and predicted phases of these elements, in the same method. Most of those were relaxed by a learned potential and then loosely by DFT, which in a few left the potential's cell as it was.", "In our tests the cohesive energies of 22 transition metals missed by 0.4 eV per atom on average, and a compound carries its elements' errors in proportion.", "The formation energy leaves out zero-point energy, which matters with so much hydrogen.", "An organic compound can lie far above the hull and still keep, since its bonds change only over high barriers.", "A label such as H1 counts that element's sites, in the structure's order.", "The formation energy is relative to N₂ molecules, H₂ molecules, fcc Cu, graphite and solid I₂.", "Another structure of this formula may hold other molecules, as an isomer does, and then isn't a form of the same compound.", "r²SCAN binds monovalent Cu in halides too weakly against divalent Cu and the metal, by 0.3 to 0.5 eV for each Cu atom in our tests against measurement. So it makes the real CuCl, CuBr and CuI unstable, and halides with less Cu too stable.", "r²SCAN+rVV10 puts Cu's and Ag's filled d levels too high, so such a compound's gap is typically 0.6 to 1.1 eV too narrow, and can close."], "values": {"formation_energy_eV_per_atom": -0.111, "energy_above_hull_meV_per_atom": 189, "cohesive_energy_eV_per_atom": 4.4, "band_gap_eV": 1.12, "gap_is_direct": false, "least_direct_gap_eV": 1.32, "density_g_per_cm3": 3.3, "volume_Å3_per_atom": 12.31, "magnetic_order": "none", "formation_energy_with_spin_orbit_eV_per_atom": -0.108, "band_gap_with_spin_orbit_eV": 1.06, "least_direct_gap_with_spin_orbit_eV": 1.31, "dimensions_of_bonding": 2, "is_polar": false, "nearest_neighbours_Å": {"H–C": 1.08, "N–C": 1.34, "N–Cu": 1.99, "Cu–I": 2.6}, "neighbours": {"N": "2 C at 1.34 and 1.35 Å (117° apart) and 1 Cu at 1.99 Å", "H1, H2, H3 and H4": "1 C at 1.08 to 1.09 Å", "Cu": "1 N at 1.99 Å, 1 Cu at 2.59 Å and 3 I (1 at 2.60, 1 at 2.64 and 1 at 2.77 Å) [CuNI₃, with angles of 98 to 121°]", "C1": "1 H at 1.08 Å, 1 N at 1.34 Å and 1 C at 1.39 Å (N–C–C 123°)", "C2": "1 N at 1.35 Å and 2 C at 1.39 and 1.48 Å", "C3": "3 H at 1.09 Å and 1 C at 1.48 Å", "I": "3 Cu (1 at 2.60, 1 at 2.64 and 1 at 2.77 Å)"}, "shortest_distances_of_other_pairs_Å": {"Cu–C": 2.91}, "lowest_mixture_of_other_formulas": [{"formula": "NH4I", "space_group": "P4/nmm", "share_of_atoms": 0.6, "formation_energy_eV_per_atom": -0.499, "structure_is_from": "the Materials Project"}, {"formula": "C", "share_of_atoms": 0.3}, {"formula": "Cu", "share_of_atoms": 0.1}], "energy_above_that_mixture_meV_per_atom": 189}, "measured": ["Measured at 293 K: a = 4.297 Å, b = 8.220 Å, c = 8.247 Å, α = 110.85°, β = 102.04° and γ = 94.82° (Kitada and Ishida, CrystEngComm, 2014; COD 7217321). The relaxed volume is 6.1% smaller. In the measured cell, the relaxed fractional coordinates put every atom but H within 0.16 Å of its measured place, and every H within 0.32 Å. A measured place of H is often rough, above all where it was found with X-rays, which hardly see H and put it too near the atom that it is bonded to.", "Measured: volume 13.11 Å³/atom (293 K, diffraction)."], "structure": {"cell": {"a": 4.204, "b": 7.983, "c": 8.173, "alpha": 111.43, "beta": 102.87, "gamma": 93.07}, "sites": [["N", "2i", 0.1155, 0.1502, 0.1651], ["H", "2i", 0.1502, -0.0078, 0.7299], ["H", "2i", 0.2705, 0.4176, 0.032], ["H", "2i", 0.3819, 0.6455, 0.8532], ["H", "2i", 0.5077, 0.2731, 0.9037], ["Cu", "2i", 0.2769, 0.3587, 0.404], ["C", "2i", 0.0817, 0.9958, 0.8513], ["C", "2i", 0.1998, 0.1461, 0.0137], ["C", "2i", 0.4131, 0.3055, 0.0239], ["I", "2i", 0.1716, 0.6832, 0.407]], "relaxed_in": "r²SCAN+rVV10", "before_relaxation": {"source": "a measured one from the Crystallography Open Database", "space_group": "P-1", "cell": {"a": 4.297, "b": 8.22, "c": 8.247, "alpha": 110.85, "beta": 102.04, "gamma": 94.82}, "sites": [["N", "2i", 0.0991, 0.1502, 0.1605], ["H", "2i", 0.1457, 0.0016, 0.7526], ["H", "2i", 0.2844, 0.4062, 0.0504], ["H", "2i", 0.4038, 0.6657, 0.889], ["H", "2i", 0.4424, 0.2864, 0.9064], ["Cu", "2i", 0.2411, 0.3597, 0.4062], ["C", "2i", 0.086, 0.9986, 0.8538], ["C", "2i", 0.19, 0.1462, 0.0111], ["C", "2i", 0.397, 0.3079, 0.0207], ["I", "2i", 0.2074, 0.6853, 0.4149]]}}, "notes_on_the_results": {"notes": ["DFT reaches this structure both by itself and after a learned potential has taken the relaxation's first steps. No distortion of lower symmetry was looked for, except any that an order of spins or orbitals brings, so the crystal may be unstable against one.", "Its volume ends 6% smaller than in the measured structure from which it began. The calculation leaves out thermal and zero-point expansion.", "Through its 1 N and 3 I, Cu shares edges with 2 Cu, and corners with 2 Cu (Cu–I–Cu 103°). That count leaves out C.", "The strongest bonds, judged by their lengths, form layers, and the shortest contact between those is H–H at 2.41 Å. Between atoms other than H it is C–C at 3.33 Å.", "Another structure of this formula, a measured one (COD 7217320) in space group Pcca, lies 5 meV per atom below the crystal. That structure has a formation energy of −0.116 eV per atom and 12.2 Å³ per atom, and is listed with 80 atoms in its primitive cell. On its own mesh of k-points, that structure's gap is 1.5 eV in r²SCAN+rVV10.", "No lower state came from starting with parallel or opposed spins.", "The band gap is indirect, from the zone-boundary point k = (0, 0, 0.5) to the zone-boundary point k = (0.5, 0, −0.5). The least direct gap lies at a point near k = (0.48, 0.25, −0.34). Here k is in the reciprocal axes of the conventional cell."]}, "run_times": {"relaxation_and_ground_state": ["r²SCAN+rVV10 single point, 3 runs (20 atoms, spin-polarised): from 5 s to 11 s (both of those: 48 k-points) on 16 vCPUs (AMD EPYC), summing to 26 s.", "r²SCAN+rVV10 single point, 2 runs (20 atoms, 36 k-points): 9 s (light settings) and 10 s on 4 vCPUs (AMD EPYC).", "r²SCAN+rVV10 relaxation, 5 runs (20 atoms): from 12 s (48 k-points, 2 steps) to 36 s (48 k-points, 13 steps) on 16 vCPUs (AMD EPYC), summing to 92 s.", "r²SCAN+rVV10 single point with band energies, 3 runs (20 atoms, 48 k-points): from 10 s (bands at 77 k-points) to 15 s (bands at 170 k-points) on 16 vCPUs (AMD EPYC), summing to 38 s.", "r²SCAN+rVV10+SOC single point with band energies (20 atoms, 36 k-points, bands at 15 k-points): 15 s on 16 vCPUs (AMD EPYC).", "Together these used 47 vCPU-minutes."]}}